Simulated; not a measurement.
{"formula": "SrIn2O4", "space_group": "Pnma", "property": "relaxed structure and ground state", "method": {"name": "PBEsol", "program": "VASP 6.6.1", "in_general": "The crystal is relaxed with density functional theory in VASP, a plane-wave PAW code, using PBEsol, a GGA functional, with spin. DFT starts from a learned potential's guess (PET-MAD or PET-OMat) where that lies near the starting structure, and from the starting structure too where the guess goes far. A few collinear magnetic orders are tried wherever a moment survives, and the relaxation keeps the starting symmetry unless such an order lowers it. All this is at 0 K, for perfectly ordered crystals, without zero-point energy, spin–orbit coupling, a Hubbard U or long-range dispersion forces. VASP gives the energies, forces and stresses, and our own optimiser moves the atoms and the cell, with the stress corrected for the finite cutoff."}, "values": {"volume_Å3_per_atom": 13.19, "density_g_per_cm3": 6.86, "formation_energy_eV_per_atom": -2.056, "band_gap_eV": 1.96, "least_direct_gap_eV": 2.0, "magnetic_order": "none"}, "structure": {"cell": {"a": 9.81, "b": 3.275, "c": 11.497}, "sites": [["Sr", "4c", 0.2442, 0.25, 0.1525], ["In", "4c", 0.0701, 0.25, 0.3889], ["In", "4c", 0.0811, 0.25, 0.8938], ["O", "4c", 0.0813, 0.25, 0.575], ["O", "4c", 0.2932, 0.25, 0.8318], ["O", "4c", 0.378, 0.25, 0.5215], ["O", "4c", 0.4772, 0.25, 0.2827]], "relaxed_in": "PBEsol", "starting_structure": "a measured one from the Crystallography Open Database", "before_relaxation": {"space_group": "Pnma", "cell": {"a": 9.809, "b": 3.265, "c": 11.449}, "sites": [["Sr", "4c", 0.2447, 0.25, 0.1528], ["In", "4c", 0.0708, 0.25, 0.3889], ["In", "4c", 0.0804, 0.25, 0.8936], ["O", "4c", 0.083, 0.25, 0.571], ["O", "4c", 0.296, 0.25, 0.827], ["O", "4c", 0.379, 0.25, 0.519], ["O", "4c", 0.477, 0.25, 0.278]]}}, "measured": ["Measured at an unlisted temperature: a = 9.809 Å, b = 3.265 Å and c = 11.449 Å (Zeitschrift für anorganische und allgemeine Chemie, 1973; COD 2002261). The relaxed volume is 0.7% larger. In the measured cell, the relaxed fractional coordinates put every atom within 0.07 Å of its measured place."], "notes_on_the_results": {"notes": ["Relaxed SrIn₂O₄: space group Pnma, 28 atoms in the primitive cell, 13.19 Å³ per atom, 6.86 g/cm³", "Neighbours: Sr has 8 O at 2.53 to 2.73 Å. In1 and In2 have 6 O at 2.14 to 2.25 Å [InO₆ octahedron, angles 81 to 105°]. O1, O2 and O3 have 3 In at 2.14 to 2.25 Å and 2 Sr at 2.53 to 2.66 Å. O4 has 3 In (2 at 2.15 and 1 at 2.17 Å) and 2 Sr at 2.72 and 2.73 Å. The shortest Sr–In distance is 3.21 Å, Sr–Sr 3.28 Å and In–In 3.28 Å.", "Formation energy: −2.056 eV per atom, from fcc Sr (space group Fm-3m), tetragonal In (space group I4/mmm) and O₂ molecules.", "Magnetism: no moments survive from a start with parallel spins.", "Band gap (PBEsol): 1.96 eV, indirect, from a point near k = (0, 0.19, 0.4) to Γ. The least direct gap is 2.00 eV, at Γ. Here k is in the reciprocal axes of the conventional cell."]}, "run_times": {"this_calculation": ["VASP, PBEsol single point, 2 runs (28 atoms): 1.9 min (12 k-points, spin-polarised, light settings) and 4.1 min (81 k-points) on 32 vCPUs (Intel Xeon).", "The learned potential PET-OMat, finite-difference Hessian to precondition DFT's relaxation (28 atoms): 12 s on 4 vCPUs (Intel Xeon).", "VASP, PBEsol relaxation (28 atoms, 12 k-points, 4 steps): 3.8 min on 32 vCPUs (Intel Xeon).", "VASP, PBEsol single point with band energies (28 atoms, 24 k-points, bands at 112 k-points): 12 min on 32 vCPUs (Intel Xeon).", "Together these used 12 vCPU-hours."]}}